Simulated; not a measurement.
{"formula": "Sn6As2Te3Se", "space_group": "C2/m", "property": "plasma frequency and Fermi velocity", "method": {"name": "r²SCAN+rVV10", "program": "The DFT code and BoltzTraP2 26.3.1", "known_error": "In our tests on 28 metals, its plasma frequencies missed the measured ones by 13% in the median and were mostly too high, most of all in the magnets Fe and FeSn, at 1.7 and 2.6 times the measured."}, "notes": ["BoltzTraP2 interpolated the bands from 10112 irreducible k-points. The sums over the Fermi surface are at 300 K, without spin–orbit coupling. The plasma frequency is Drude's, unscreened. All electrons are taken to have one mean free path λ, which isn't calculated. Correlations that make electrons heavier are left out."], "structure": {"cell": {"a": 18.783, "b": 4.262, "c": 8.569, "beta": 104.05}, "sites": [["Sn", "4i", 0.1662, 0, 0.6018], ["Sn", "4i", 0.1737, 0, 0.0662], ["Sn", "4i", 0.4918, 0, 0.2559], ["As", "4i", 0.3333, 0, 0.1655], ["Te", "2a", 0, 0, 0], ["Te", "4i", 0.3338, 0, 0.6655], ["Se", "2c", 0, 0, 0.5]], "relaxed_in": "r²SCAN+rVV10", "starting_structure": "a calculated one from the Alexandria database"}, "values": {"plasma_frequency_eV": 4.16, "rms_fermi_velocity_1e5_m_per_s": 6.48, "resistivity_times_mean_free_path_1e-16_ohm_m2": 20.1, "lowest_plasma_frequency_eV": 3.9, "highest_plasma_frequency_eV": 4.3, "resistivity_times_mean_free_path_along_best_axis_1e-16_ohm_m2": 18.5, "resistivity_times_mean_free_path_along_worst_axis_1e-16_ohm_m2": 23.0}, "ground_state": {"method": "r²SCAN+rVV10", "program": "dft", "energy_above_hull_meV_per_atom": 41, "magnetic_order": "none"}, "notes_on_the_results": {"notes": ["The plasma frequency is 4.30 eV along b, 4.25 at 2° from c and 3.90 at 2° from the normal to the bc plane, with a root mean square of 4.16. On their own k-mesh, these sums have 0.44 states per eV and atom at the Fermi level.", "The resistivity times λ is 18.5 × 10⁻¹⁶ Ω m² along b, 19.4 at 5° from the normal to the ab plane and 23.0 at 5° from a, with a harmonic mean of 20.1."]}, "run_times": {"this_property": ["r²SCAN+rVV10 single point with band energies, 17 runs (12 atoms, 135 k-points): from 11 s (bands at 69 k-points) to 3.9 min (bands at 1,686 k-points) on 16 vCPUs, summing to 18 min.", "BoltzTraP2, band interpolation and Boltzmann transport, 4 runs (12 atoms, 5 bands): from 4 s (69 irreducible k-points) to 10 s (1,352 irreducible k-points) on 4 vCPUs (Intel Xeon), summing to 24 s.", "BoltzTraP2, band interpolation and Boltzmann transport, 2 runs (12 atoms, 5 bands): 26 s (3,554 irreducible k-points) and 5.0 min (10,112 irreducible k-points) on 32 vCPUs (AMD EPYC).", "Together these used 7.7 vCPU-hours."]}}